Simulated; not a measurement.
{"formula": "SrPaBr6", "space_group": "C2/c", "property": "electric field gradients and quadrupole couplings", "method": {"name": "r²SCAN+rVV10", "program": "dft", "known_error": "In our tests on 74 crystals, none a known magnet or with a U, 83 quadrupole couplings lay typically 10% from the measured ones, but small ones can be far off, and in four salts with nearly degenerate d orbitals Fe's Mössbauer splittings were mostly 1.6 to 3 times too large."}, "notes": ["The gradients are for atoms at rest. Vzz is the tensor's principal value of largest size. A coupling is the size of eQVzz/h, for the isotope's tabulated quadrupole moment Q (Stone, IAEA, INDC(NDS)-0833, 2021). A site's number counts its element's sites in the structure's order.", "Spin–orbit coupling is left out, which can move the gradients at and beside Pa. In our tests it moved some heavy elements' by next to nothing, and Bi's in Bi₂Se₃ by over half.", "The gradients are those of the magnetic state, whose order, uneven filling of the orbitals or slight distortion can give a site a gradient or an asymmetry that the structure's symmetry forbids. Where it makes a site's atoms differ, the largest is given. An NQR line leaves out the hyperfine field of that order, which would split it.", "The remaining notes are on the crystal's structure and ground state.", "Few compounds of Pa have been made, so a missing competing phase is likelier than usual.", "A partly filled 5f shell has several states in r²SCAN, and a calculation can end in one that is up to 0.1 eV per atom above the lowest, with another gap and another ranking of the magnetic orders.", "r²SCAN puts the filled 5f levels of protactinium too high and the empty ones too low, so the real gap may be much wider than r²SCAN's, as it was by 1.5 to 2 eV in our tests of three dioxides.", "With spin–orbit coupling a gap in r²SCAN+rVV10 is usually too narrow, so it needn't be nearer the real one than the gap without.", "r²SCAN+rVV10 can choose the wrong magnetic order, or give one to a crystal that really has none."], "caution": "The crystal's structure or ground state is in some doubt; see the notes after the results.", "structure": {"cell": {"a": 7.559, "b": 12.886, "c": 12.813, "beta": 101.65}, "sites": [["Sr", "4e", 0, 0.082, 0.25], ["Pa", "4e", 0, 0.417, 0.25], ["Br", "8f", 0.1068, 0.262, 0.1217], ["Br", "8f", 0.1138, 0.4265, 0.6265], ["Br", "8f", 0.1503, 0.0824, 0.6212]], "relaxed_in": "r²SCAN+rVV10", "starting_structure": "a guess, made by putting other elements into another crystal's structure, and relaxing or resizing it with learned potentials"}, "values": {"sites": {"Sr": {"Vzz_1e21_V_per_m2": 2.28, "asymmetry": 0.4, "isotope": "87Sr", "quadrupole_coupling_size_MHz": 16.8, "highest_NQR_line_MHz": 2.76}, "Pa": {"Vzz_1e21_V_per_m2": null}, "Br1": {"Vzz_1e21_V_per_m2": -7.3, "asymmetry": 0.65, "Vzz_axis": "at 89° to its shortest bond (to Pa)", "isotope": "79Br", "quadrupole_coupling_size_MHz": 54.5, "highest_NQR_line_MHz": 29.1}, "Br2": {"Vzz_1e21_V_per_m2": -7.52, "asymmetry": 0.68, "Vzz_axis": "at 89° to its shortest bond (to Pa)", "isotope": "79Br", "quadrupole_coupling_size_MHz": 56.1, "highest_NQR_line_MHz": 30.1}, "Br3": {"Vzz_1e21_V_per_m2": -7.21, "asymmetry": 0.8, "Vzz_axis": "at 89° to its shortest bond (to Pa)", "isotope": "79Br", "quadrupole_coupling_size_MHz": 53.8, "highest_NQR_line_MHz": 29.6}}}, "ground_state": {"method": "r²SCAN+rVV10", "program": "dft", "energy_above_hull_meV_per_atom": 29, "magnetic_order": "ferromagnetic", "kind_of_order_is_decided_in_this_method": false}, "notes_on_the_results": {"notes": ["In 10²¹ V/m², Vzz comes out as +5.29 (asymmetry 0.62) at Pa. That isn't given as a value, since the f shell may be partly filled, and this calculation can't be relied on for which of its orbitals are filled.", "By Löwdin's projections, Br1's p orbital along the axis of Vzz holds 1.82 electrons, and the two across it 1.74 each on average; Br2's p orbital along the axis of Vzz holds 1.82 electrons, and the two across it 1.74 each on average; Br3's p orbital along the axis of Vzz holds 1.82 electrons, and the two across it 1.75 each on average. These counts move charge from anions to cations, so they compare only between sites with like neighbours, and to about 0.03 electron. In our tests an imbalance of under 0.2 electron followed the gradient poorly.", "The remaining notes are on the crystal's structure and ground state.", "The ground state's moments on protactinium are the spins alone, without the orbital moments that spin–orbit coupling brings. The real moments on protactinium, and their order, may be quite different, or they may vanish.", "The magnetic order is undecided, since the lowest states are too close to rank with confidence."]}, "run_times": {"this_property": ["r²SCAN+rVV10 single point with electric field gradients (16 atoms, 63 k-points, spin-polarised): 54 s on 16 vCPUs (Intel Xeon).", "r²SCAN+rVV10 single point (16 atoms, 63 k-points, spin-polarised): 64 s on 16 vCPUs (Intel Xeon).", "Together these used 31 vCPU-minutes."]}}